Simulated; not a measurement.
{"formula": "GeIrO4", "space_group": "Cmmm", "property": "band gap", "method": {"name": "HSE06, without phonons or spin–orbit coupling", "program": "dft", "known_error": "In our one test on a magnet of a 4d or 5d metal HSE06's gap was about 2 eV wider than the measured one, and in 44 magnetic insulators of 3d metals it missed by 0.7 eV on average."}, "notes": ["Whether the gap is direct is judged in the zone of the magnetic cell, which is twice as large as the crystal's primitive cell and folds its bands.", "HSE06 with spin–orbit coupling isn't set up here for magnets.", "Spin–orbit coupling, which is left out, may change this gap.", "An atomic sphere holds only a third to three quarters of a 4d or 5d ion's spin.", "The remaining notes are on the crystal's structure and ground state.", "Without a U, r²SCAN can turn an insulating oxide or halide with moments into a metal.", "The magnetic orders were compared without spin–orbit coupling, which is strong on Ir, and can change which is lowest.", "r²SCAN can give a metal moments that are too large, or that the real one lacks, and can choose the wrong order."], "caution": "Some of these results are doubtful; see the notes after them.", "values": {"band_gap_eV": 0.66, "gap_type": "indirect", "least_direct_gap_eV": 0.84, "band_gap_with_spin_orbit_eV": null, "sizes_of_the_largest_moments_within_atomic_spheres_μB": {"Ir": 0.49}}, "structure": {"cell": {"a": 6.296, "b": 6.34, "c": 3.033}, "sites": [["Ge", "2a", 0, 0, 0], ["Ir", "2c", 0.5, 0, 0.5], ["O", "4g", 0.2986, 0, 0], ["O", "4j", 0, 0.1868, 0.5]], "relaxed_in": "r²SCAN", "starting_structure": "a calculated one from the Open Quantum Materials Database"}, "ground_state": {"method": "r²SCAN", "program": "dft", "energy_above_hull_meV_per_atom": 99, "band_gap_eV": 0.0, "band_gap_with_spin_orbit_eV": 0.0, "magnetic_order": "antiferromagnetic", "kind_of_order_is_decided_in_this_method": false}, "notes_on_the_results": {"notes": ["HSE06's state is the lower of two that were found with the d or f orbitals filled differently, by 3 meV per atom.", "HSE06 can hold up moments and open a false gap in a compound of a 4d or 5d metal that is really a metal, as many ruthenates and molybdates are.", "The structure was relaxed as a metal's, since r²SCAN leaves it no gap.", "The remaining notes are on the crystal's structure and ground state.", "The magnetic order is undecided, since the lowest states are too close to rank with confidence.", "Spin–orbit coupling takes the ground state's density of states at the Fermi level from 0.24 to 0.31 per eV per atom."]}, "run_times": {"this_property": ["HSE06 single point with band energies (12 atoms, 150 k-points, bands at 12 k-points, spin-polarised): 66 s on 16 vCPUs (AMD EPYC).", "PBEsol+U single point, 3 runs (12 atoms, 30 k-points, spin-polarised): 3 to 9 s each on 4 vCPUs, summing to 20 s.", "PBEsol+U search for the lowest filling of the orbitals (12 atoms, 30 k-points, spin-polarised, light settings): 45 s on 4 vCPUs (Intel Xeon).", "PBEsol+U single point, 3 runs (12 atoms, 30 k-points, spin-polarised): 5 to 10 s each on 4 vCPUs (Intel Xeon), summing to 25 s.", "HSE06 single point with band energies, 3 runs (12 atoms, 150 k-points, spin-polarised): from 5.7 min (bands at 14 k-points) to 9.8 min (bands at 12 k-points) on 16 vCPUs, summing to 25 min.", "Together these used 7.1 vCPU-hours."]}}